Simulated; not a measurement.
{"formula": "Cr2N", "space_group": "P-31m", "property": "phonon-limited electrical resistivity", "method": {"name": "An attempt at harmonic phonons and their coupling to the electrons by linear response in r²SCAN, without spin–orbit coupling, and then at the Boltzmann equation, whose result our own script scales to the converged plasma energy", "program": "dft", "known_error": "In our tests it gave 0.35 to 1.6 times the measured resistivities of 37 compounds, and typically 0.85 times."}, "notes": ["Spin fluctuations are left out, and if they are strong here they would add to the resistivity.", "The remaining notes are on the crystal's structure and ground state.", "A real form can lie above another if it is made at high pressure or temperature. DFT can also misrank two forms, as r²SCAN puts rutile above anatase, and hcp Co above bcc.", "r²SCAN can give a metal moments that are too large, or that the real one lacks, and can choose the wrong order.", "r²SCAN puts the magnetic metals Cr, Fe and Co too low in energy beside many of their compounds, so this crystal's energy above the hull may be too high."], "caution": "Some of these results are doubtful; see the notes after them.", "values": {"resistivity_300K_microohm_cm": null}, "structure": {"cell": {"a": 4.852, "c": 4.534}, "sites": [["Cr", "6k", 0.3353, 0, 0.2454], ["N", "1a", 0, 0, 0], ["N", "2d", "1/3", "2/3", 0.5]], "relaxed_in": "r²SCAN", "starting_structure": "a measured one from the Crystallography Open Database"}, "ground_state": {"method": "r²SCAN", "program": "dft", "energy_above_hull_meV_per_atom": 138, "magnetic_order": "antiferromagnetic"}, "notes_on_the_results": {"notes": ["No value is given. The ground state has moments, which a run in PBEsol didn't keep, and this calculation is of the crystal without them.", "The run for the linear response has 2.5 times as many states at the Fermi level as the ground state's, so its coupling could be that of another state. Relaxed again, its volume is 7.8% smaller. The run's numbers follow all the same. They may be far off.", "The DFT code relaxed the crystal again in r²SCAN, where its volume is 7.8% smaller. Linear response gave its harmonic phonons and their coupling to the electrons, on a mesh that stands for a supercell 13 Å wide. The electrons' smearing of 0.4 eV, with which the phonons were calculated, can hide a weak charge-density wave. For the sums over the Fermi surface, the phonons and their coupling were interpolated onto a much denser mesh.", "By the Boltzmann equation, phonons give a perfect crystal 62.1 μΩ cm at 300 K, as the inverse of its mean conductivity. It is 62.5 in the plane of a and b, and 61.3 along c.", "Carriers, in r²SCAN: a plasma energy of 3.68 eV, 1.06 states per eV per atom at the Fermi level, and a root mean square speed of 0.21 × 10⁶ m/s. The plasma energy is a root mean square over directions. It is 3.67 in the plane of a and b, and 3.70 along c. The density of states is averaged over much less than 0.1 eV, and a mean over that range differs from it.", "Scattering: λ = 0.86, and λ_tr = 0.86 with each collision counted by how much it turns the current. Half of λ_tr comes from phonons under 24.2 meV. The lifetime, by Drude's formula, is 5.81 fs.", "In μΩ cm, the resistivity is 1207 λ_tr over the square of the plasma energy in eV, times 0.87 for how fully 300 K excites the phonons, and times 0.93 for the rest: the current favours the states that scatter least, and the bands change within kT of the Fermi level. With only the temperature and the phonons' excitation changed, as in Ziman's formula, it rises by 0.414% per K at 300 K, and falls to 6.1 μΩ cm at 77 K, where that formula errs high. Half of the resistivity at 77 K comes from phonons under 20.6 meV.", "The mean free path, weighted by the current, is 1.66 nm. That is so short that a real crystal's resistivity would begin to saturate, below this value. A square wire 8 nm wide along c, the best of three directions at right angles, would have 70.6 μΩ cm, if its walls scatter every electron diffusely. Wires in other directions may differ: in our two tests on cubic metals, they gave up to 7% more in NiAl, and about twice as much in ReO₃.", "By Drude's formula, the resistivity is scaled from the plasma energy on the Fermi surface's mesh to the converged one. The mean free path isn't scaled, and its change with the mesh isn't given. With an eighth of the points on the mesh for the Fermi surface, the resistivity comes out 3% lower, and changes by up to 4% along single directions, and the wire's differs by under 1%. The full mesh's density of states is within 3% of the converged one. The phonons' own mesh wasn't refined. The phonons were calculated directly at none of the wavevectors that would double the primitive cell, so an instability there could be missed.", "The remaining notes are on the crystal's structure and ground state.", "Another structure of this formula, one built by analogy with a form of Mn₂N, in space group Pbcn, lies 11 meV per atom below the crystal.", "In its magnetic order, a distortion strains the crystal by up to 1.1% and shifts atoms by up to 0.08 Å, which is averaged out in the structure that is given."]}, "run_times": {"this_property": ["r²SCAN single point, 2 runs (9 atoms): 6 s (5×5×5 k-mesh) and 11 s (1,200 k-points) on 4 vCPUs (AMD EPYC).", "r²SCAN relaxation (9 atoms, 8×8×8 k-mesh, 8 steps): 9 s on 16 vCPUs (AMD EPYC).", "r²SCAN DFPT electron–phonon coupling with its ground state, Boltzmann resistivity and Eliashberg equations (9 atoms, 9×9×9 k-mesh, 3×3×3 q-mesh, 20×20×20 fine k- and q-mesh): 2.8 h on 60 vCPUs (Intel Xeon).", "Together these used 169 vCPU-hours."]}}